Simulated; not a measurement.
{"series": "Capture at the levels of B_Si–Zr_Si in α-quartz SiO₂", "what_changes": "the charge", "about": "These values are gathered from the members' own records, and the series may have further members that aren't given here. A pair of members is compared in the methods that have both. The methods disagree on it if two put it in opposite orders, each by more than any stated margin, and it's otherwise too close to tell if one is within that margin. Signs are counted likewise. A percentage is null where the mean size is within the margin. Agreement between methods doesn't show that they're right.", "quantities": [{"quantity": "the level above the valence band, in eV", "methods_and_checks": ["DFT, in supercells of 120 to 224 sites, with the screened hybrid HSE06, r²SCAN with 1/ε∞ of exact exchange (DD-r²SCAN), the middle-range hybrid HISS and plain r²SCAN. Each has its own band edges and its own curves, along the line between the two charges' minima. A small v is a vacancy. HSE06's levels passed their lab check, missing 55 measured ones, mostly in Si, Ge and GaN, by 0.13 eV on average (10% of the gap), while HISS's and r²SCAN's failed it. HSE06's differences within a host missed by 0.14 eV, nearly their own mean size, its only three in oxides were about 0.4 eV too shallow, and no gate oxide or silicon nitride was checked."], "members": [{"member": "(+1/0)", "note": "Its own record has further notes. It's outside the gap in r²SCAN. The search for starts, in HSE06 or r²SCAN, met a state well under its own lowest B_Si–Zr_Si(+1), at this charge or another, in which the host had rearranged further or another defect had formed. That state wasn't taken as a start.", "HSE06": 0.35, "HISS": 0.73}, {"member": "(0/-1)", "note": "Its own record has further notes.", "HSE06": 2.07, "DD-r²SCAN": 3.78, "HISS": 2.64, "r²SCAN": 1.32}], "agreement": {"margin": 0.03, "all methods": {"on_each_member's_sign": {"agree": 2, "disagree": 0}, "on_each_pair's_order": {"disagree": 0}}, "HISS against HSE06": {"on_each_member's_sign": {"agree": 2, "disagree": 0}, "on_each_pair's_order": {"disagree": 0}, "mean_difference": 0.475, "mean_absolute_difference_as_percent_of_the_mean_size": 39.3, "mean_absolute_difference_in_changes_between_members_as_percent_of_their_mean_size": 11.0}}}, {"quantity": "the mean of the two charges' relaxation energies, in eV", "methods_and_checks": ["DFT, in supercells of 120 to 224 sites, with the screened hybrid HSE06, r²SCAN with 1/ε∞ of exact exchange (DD-r²SCAN), the middle-range hybrid HISS and plain r²SCAN. Each has its own band edges and its own curves, along the line between the two charges' minima. A small v is a vacancy. These missed their lab check: 20 in HSE06, mostly in GaN, were too large by 0.17 eV on average (53% of their mean), as an offset and not a factor, though changes within a host were good to 28%."], "members": [{"member": "(+1/0)", "note": "Its own record has further notes. HSE06's and HISS's rest on an extended curve.", "HSE06": 1.26, "HISS": 1.55}, {"member": "(0/-1)", "note": "Its own record has further notes.", "HSE06": 1.45, "DD-r²SCAN": 1.65, "HISS": 1.6, "r²SCAN": 1.16}], "agreement": {"margin": 0.03, "all methods": {"on_each_member's_sign": {"agree": 2, "disagree": 0}, "on_each_pair's_order": {"disagree": 0}}, "HISS against HSE06": {"on_each_member's_sign": {"agree": 2, "disagree": 0}, "on_each_pair's_order": {"disagree": 0}, "mean_difference": 0.22, "mean_absolute_difference_as_percent_of_the_mean_size": 16.2, "mean_absolute_difference_in_changes_between_members_as_percent_of_their_mean_size": 73.7}}}, {"quantity": "the classical barrier to capturing a hole, in eV, where the level is in the gap and the curves give one under 2.5", "methods_and_checks": ["DFT, in supercells of 120 to 224 sites, with the screened hybrid HSE06, r²SCAN with 1/ε∞ of exact exchange (DD-r²SCAN), the middle-range hybrid HISS and plain r²SCAN. Each has its own band edges and its own curves, along the line between the two charges' minima. A small v is a vacancy. These missed their lab check: half of 16 in HSE06 were 0.12 to 2.3 eV where the measured activation energy is under 0.09, so a high one doesn't show that the real capture is slow."], "members": [{"member": "(+1/0)", "note": "Its own record has further notes. HSE06's rests on an extended curve."}, {"member": "(0/-1)", "note": "Its own record has further notes. DD-r²SCAN's and r²SCAN's rest on an extended curve."}]}]}